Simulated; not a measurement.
{"formula": "ZnSe", "space_group": "P6_3mc", "property": "Seebeck coefficient against doping and temperature", "of": {"carriers": "electrons"}, "method": {"name": "Boltzmann equation at a constant relaxation time, on HSE06's bands with spin–orbit coupling, as our own script fitted them to its levels and r²SCAN's", "program": "The DFT code and BoltzTraP2 26.3.1"}, "notes": ["BoltzTraP2 interpolated the bands from 77 k-points that symmetry leaves distinct, and misses further points near the edges by about 1 meV.", "Each mass is that of one parabolic band with as many electrons and the same conductivity or Seebeck coefficient.", "The values without an axis are for grains of all orientations side by side.", "While one sign of carrier conducts, the coefficient depends on how the relaxation time changes with energy, and not on its length. The second set of values has scattering in proportion to the density of states, which in doped crystals missed measurements by more, nearly always falling short, and sometimes had the wrong sign.", "The highest power factor is sought among the dopings of 10¹⁷ to 10²¹ per cm³ that give the coefficient the carriers' own sign, and leave the Fermi level within 0.5 eV of the gap.", "Doping only moves the Fermi level in the static crystal's bands, which is crude at 10²¹ per cm³. Phonon drag and polarons are left out, and whether the crystal can be so doped or so heated isn't calculated.", "The remaining notes are on the crystal's structure and ground state.", "The gap in r²SCAN is typically 20 to 30% too narrow, by our tests."], "caution": "Some of these results are doubtful; see the notes after them.", "values": {"net_doping_per_cm3": [1e+18, 1e+19, 1e+20, 1e+21], "seebeck_coefficient_microvolt_per_K": {"300 K": [-242, -86, -22, null], "600 K": [-331, -151, -44, null], "900 K": [-385, -198, -66, null]}, "seebeck_coefficient_with_scattering_by_density_of_states_microvolt_per_K": {"300 K": [-194, -55, -7, null], "600 K": [-278, -106, -15, null], "900 K": [-329, -145, -25, null]}, "seebeck_coefficient_by_axis_microvolt_per_K": {"a": {"300 K": [-242, -86, -22, null], "600 K": [-331, -151, -44, null], "900 K": [-385, -198, -66, null]}, "c": {"300 K": [-242, -87, -23, null], "600 K": [-331, -151, -45, null], "900 K": [-386, -198, -67, null]}}, "conductivity_over_relaxation_time_1e18_per_ohm_m_s": {"300 K": [0.2, 1.9, 14, null], "600 K": [0.19, 1.8, 14, null], "900 K": [0.18, 1.7, 14, null]}, "conductivity_over_relaxation_time_by_axis_1e18_per_ohm_m_s": {"a": {"300 K": [0.19, 1.8, 13, null], "600 K": [0.18, 1.7, 13, null], "900 K": [0.17, 1.6, 13, null]}, "c": {"300 K": [0.22, 2.0, 16, null], "600 K": [0.2, 2.0, 15, null], "900 K": [0.19, 1.9, 15, null]}}, "fermi_level_above_the_conduction_band_bottom_eV": {"300 K": [0.0, 0.11, 0.47, null], "600 K": [-0.06, 0.09, 0.47, null], "900 K": [-0.15, 0.06, 0.45, null]}, "conductivity_mass_in_electron_masses": {"300 K": [0.14, 0.15, 0.2, null], "600 K": [0.15, 0.16, 0.2, null], "900 K": [0.16, 0.17, 0.21, null]}, "seebeck_mass_in_electron_masses": {"300 K": [0.14, 0.14, 0.16, null], "600 K": [0.14, 0.14, 0.16, null], "900 K": [0.14, 0.15, 0.16, null]}, "highest_power_factor_over_relaxation_time_1e10_W_per_m_K2_s": {"300 K": 1.5, "600 K": 4.1, "900 K": 7.3}, "doping_at_that_power_factor_per_cm3": {"300 K": 5e+18, "600 K": 1e+19, "900 K": 2e+19}, "seebeck_coefficient_at_that_power_factor_microvolt_per_K": {"300 K": -130, "600 K": -136, "900 K": -136}, "gap_of_these_bands_eV": 2.32}, "structure": {"cell": {"a": 4, "c": 6.57}, "sites": [["Zn", "2b", "1/3", "2/3", 0], ["Se", "2b", "1/3", "2/3", 0.374]], "relaxed_in": "r²SCAN", "starting_structure": "a measured one from the Crystallography Open Database"}, "ground_state": {"method": "r²SCAN", "program": "dft", "energy_above_hull_meV_per_atom": 0, "magnetic_order": "none"}, "notes_on_the_results": {"notes": ["The bands are r²SCAN's, corrected by a fit to HSE06's own levels at 56 k-points. Near the edges the fit misses a point that is left out of it by about 1 meV, on average.", "The bands have a gap of 2.32 eV, against a gap of 1.80 eV in r²SCAN with spin–orbit coupling.", "Within 0.3 eV of their bottom, the conduction bands have minima at Γ (one valley).", "A null Seebeck coefficient at one doping is where the Fermi level would lie over 0.5 eV beyond the gap, which wasn't calculated."], "on_the_method": {"known_error": "In our only tests with gaps over 1 eV in r²SCAN, on three oxides and TiCoSb, whose gaps reach 2.2 eV, it fell short of all 14 measured coefficients, typically by a third."}}, "run_times": {"this_property": ["r²SCAN+SOC single point with band energies, 5 runs (4 atoms, 144 k-points): from 14 s (bands at 3 k-points) to 24 s (bands at 48 k-points) on 4 vCPUs, summing to 88 s.", "Gaussian-process model of a hybrid's correction to the bands, 3 runs: 1 s each on 4 vCPUs (AMD EPYC), summing to 3 s.", "HSE06+SOC single point with band energies, 2 runs (4 atoms, 75 k-points, light settings): 61 s (bands at 19 k-points) and 92 s (bands at 27 k-points) on 16 vCPUs (AMD EPYC).", "BoltzTraP2, band interpolation and Boltzmann transport (4 atoms, 14 bands, 77 irreducible k-points): 6 s on 4 vCPUs (AMD EPYC).", "BoltzTraP2, band interpolation and search for valleys (4 atoms, 14 bands, 77 irreducible k-points): 2 s on 4 vCPUs (AMD EPYC).", "Together these used 47 vCPU-minutes."]}}